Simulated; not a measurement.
{"formula": "In(SeO3)(OH)", "space_group": "P-1", "property": "lattice thermal conductivity", "of": {"temperature_K": 300}, "method": {"name": "the phonons' Boltzmann equation with three-phonon, four-phonon and isotope scattering, and wave-like tunnelling between branches, on forces from r²SCAN", "program": "The DFT code, phono3py 4.13 and FourPhonon 1.3, with our own scripts for the force constants", "known_error": "In our tests near 300 K, some in PBEsol, crystals that were too anharmonic for this method or had imaginary modes came out at 0.3 to 4 times the measured value."}, "notes": ["The crystal is taken as perfectly ordered, and any mixing of its elements on one kind of site, as in a solid solution, would usually lower the conductivity, and greatly if their masses differ widely.", "An element's sites are numbered in the order in which the structure lists them.", "Wavevectors q are in the reciprocal axes of the conventional cell.", "The remaining notes are on the crystal's structure and ground state.", "The gap in r²SCAN is typically 20 to 30% too narrow, by our tests."], "caution": "Some of these results are doubtful; see the notes after them.", "structure": {"cell": {"a": 5.686, "b": 8.051, "c": 8.171, "alpha": 87.96, "beta": 79.69, "gamma": 83.1}, "sites": [["In", "2i", 0.1075, 0.0211, 0.1857], ["In", "2i", 0.308, 0.6853, 0.4862], ["H", "2i", 0.1564, 0.2393, 0.3918], ["H", "2i", 0.4873, 0.0792, 0.6972], ["Se", "2i", 0.102, 0.3596, 0.765], ["Se", "2i", 0.4285, 0.7297, 0.8817], ["O", "2i", 0.0082, 0.2146, 0.3598], ["O", "2i", 0.1432, 0.1565, 0.7074], ["O", "2i", 0.151, 0.5647, 0.3056], ["O", "2i", 0.1677, 0.8656, 0.959], ["O", "2i", 0.3269, 0.4367, 0.615], ["O", "2i", 0.3549, 0.8826, 0.3148], ["O", "2i", 0.36, 0.1806, 0.0469], ["O", "2i", 0.4737, 0.7852, 0.678]], "relaxed_in": "r²SCAN", "starting_structure": "a calculated one from the Materials Project"}, "values": {"conductivity_W_per_m_K": null}, "ground_state": {"method": "r²SCAN", "program": "dft", "energy_above_hull_meV_per_atom": 0, "magnetic_order": "none"}, "notes_on_the_results": {"notes": ["The conductivity isn't settled, since the calculation gives its phonons a mean width of 48.2% of their frequencies, counting none as over 100%, which is too wide for the method, whose limit is 8%. That width may be the method's error, since the crystal has stiff bonds, with phonons up to 3678 cm⁻¹, and where such bonds swing, as in a molecular ion, this method can overstate four-phonon scattering. Without four-phonon scattering, whose calculated rates are unsure once they are so high, the mean width would be 3.8%. The fitted force constants give no imaginary phonon.", "The solution itself came to 1.05 W/(m K), as a mean over directions. That and the figures below may be far off, and count as no values. In our tests, crystals that were too anharmonic mostly came out at 0.4 to 0.9 times their measured conductivities, but CuI at 4 times. The force constants were fitted to the forces in 142 randomly displaced supercells, with Born charges found by perturbation theory with r²SCAN.", "By direction, the solution came to 1.32 W/(m K) along a, 0.90 along b and 1.00 along c, and its principal values are 0.84, 0.98 and 1.35. The lowest lies 14° from the normal to a and c.", "The heat capacity is 2.24 MJ/(m³ K). In displacements as large as classical thermal motion's, the cubic forces are 18% of the harmonic ones. The strongest bonds set that figure, which says little of a loosely held atom. Over all the modes, most of which carry little heat, the phonons' widths are on average 48.2% of their frequencies, and would be 3.8% without four-phonon scattering. Four-phonon collisions make 68% of the scattering of those that carry the heat.", "Half of the heat is carried by phonons below 31 cm⁻¹, and nine tenths below 64, in a spectrum that reaches 3678 and whose widest gap runs from 1064 to 3643. Half is carried by free paths of over 14 nm, in modes that hold 0.27% of the heat capacity. Half is carried by phonons that are faster than 2.3 km/s, and half by those that live longer than 6.6 ps. These medians follow whichever modes still carry the heat, so more scattering can raise them.", "By frequency, in steps of 20 cm⁻¹ from zero, the shares of the heat are 22, 47, 19, 4, 1, 1 and 1%, with 4% above 140. By branch, counted from the lowest at each wavevector, the first 6 carry 37, 29, 23, 3, 1 and 1%, and the other 78 together 8%.", "These are the 8 modes with the largest shares of the heat on this mesh of 225 wavevectors, each with its number of equivalent wavevectors, its frequency, speed and lifetime, and their joint share: branch 1 at q = (0, 0, 1/5), ×2, 15 cm⁻¹, 2.2 km/s, 28 ps, 7.0%; branch 3 at q = (0, 0, 1/5), ×2, 31 cm⁻¹, 3.6 km/s, 9.2 ps, 5.9%; branch 1 at q = (0, 1/5, 0), ×2, 16 cm⁻¹, 2.3 km/s, 20 ps, 5.4%; branch 2 at q = (1/9, 0, 1/5), ×2, 24 cm⁻¹, 2.4 km/s, 14 ps, 3.6%; branch 2 at q = (0, 1/5, −1/5), ×2, 31 cm⁻¹, 2.5 km/s, 13 ps, 3.4%; branch 2 at q = (1/9, 0, 0), ×2, 17 cm⁻¹, 2.6 km/s, 14 ps, 3.4%; branch 2 at q = (0, 0, 1/5), ×2, 19 cm⁻¹, 2.4 km/s, 11 ps, 3.1%; branch 3 at q = (0, 1/5, 1/5), ×2, 42 cm⁻¹, 3.1 km/s, 7.2 ps, 2.9%. The modes nearest Γ also stand for the longer waves that the mesh misses, so their shares, and those of the lowest frequencies, depend on the mesh. The four-phonon rates are sampled at random, so the lifetime and share of a mode that is scattered mostly that way can be far off.", "It would be 139% higher without four-phonon scattering, the same with one isotope of each element, and the same by relaxation times. The rise without four-phonon scattering is more than those collisions' share suggests, partly since it rests on modes with little other scattering, which are sampled coarsely. Tunnelling between modes gives 61% of it, or 0.65 W/(m K), which is left out of the shares of the heat above. Our own correction for the longest sound waves, which phono3py's mesh samples poorly, gives 10% of the conductivity. In grains of 100 nm, whose walls scatter every phonon, it is 0.98 W/(m K), or 93% as much. That includes 0.65 W/(m K) of tunnelling, which was calculated again with the walls' scattering added to the modes' widths. Of the heat in those grains, tunnelling aside, half is carried below 31 cm⁻¹ and nine tenths below 75, and the lowest three branches carry 86%. With tunnelling, the conductivity within such a grain is 1.27 W/(m K) along a, 0.83 along b and 0.89 along c. Tunnelling isn't calculated again for the mean values without four-phonon scattering and with one isotope of each element, but is held at 0.65 W/(m K).", "By the fitted force constants, the lowest optical mode at Γ is 41 cm⁻¹, with 49% of its kinetic energy on O (15% on O1 and 12% on O6), 37% on Se (22% on Se1 and 15% on Se2) and 12% on In; and the lowest mode of the waves that double the cell, at q = (0, 1/2, 1/2), is 33 cm⁻¹, with 41% of its kinetic energy on In (21% on In1 and 20% on In2), 37% on Se (19% on Se2 and 18% on Se1) and 22% on O. Under 40 cm⁻¹ the fit can be off by tens of cm⁻¹, and can hide a weak instability. A mode can be low because its atoms are heavy, so these shares needn't show which atom is held most loosely.", "At 300 K its phonons are strongly damped. Heat then also shifts their frequencies, which is left out, and can change the value by a third or more. The widths and the four-phonon share may be too high, and the conductivity too low, since the crystal has stiff bonds, with phonons up to 3678 cm⁻¹, and where such bonds swing, as in a molecular ion, this method can overstate four-phonon scattering. Hydrogen's zero-point motion is large, and its effect on the force constants is left out. In our test, r²SCAN gave LiH 1.5 times its measured conductivity, and NaH 3 times a pressed pellet's.", "A separate calculation of its harmonic spectrum, by frozen waves, found no imaginary mode at its own wavevectors.", "The remaining notes are on the crystal's structure and ground state.", "Learned potentials relaxed some other structures of this formula and put them higher, and DFT didn't calculate them, so one may still be lower."]}, "run_times": {"this_property": ["Drawing of randomly displaced supercells: 7 s on 4 vCPUs (AMD EPYC).", "r²SCAN single point, 146 runs: from 5 s (112 atoms, 2 k-points) to 67 s (140 atoms, 4 k-points) on 16 vCPUs, summing to 53 min.", "r²SCAN DFPT permittivity and Born charges with their ground state (28 atoms, 32 k-points, further k-points of its own for the field's response): 17 s on 16 vCPUs (AMD EPYC).", "phono3py and FourPhonon, phonon Boltzmann transport with three-phonon scattering and randomly sampled four-phonon processes, after a fit of force constants to given forces (28 atoms, 225 three-phonon q-points): 22 min on 32 vCPUs (Intel Xeon).", "Together these used 26 vCPU-hours."]}}